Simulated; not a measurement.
{"formula": "Lu3O4Br", "space_group": "Cmcm", "property": "electric field gradients and quadrupole couplings", "method": {"name": "r²SCAN", "program": "dft", "known_error": "In our tests on 74 crystals, 83 quadrupole couplings of various elements lay typically 10% from the measured ones, and within 25% four times in five, though small ones can be far off."}, "notes": ["The gradients are for atoms at rest. Vzz is the tensor's principal value of largest size. A coupling is the size of eQVzz/h, for the isotope's tabulated quadrupole moment Q (Stone, IAEA, INDC(NDS)-0833, 2021). A site's number counts its element's sites in the structure's order.", "Spin–orbit coupling is left out, which can move the gradients at and beside Lu. In our tests it moved some heavy elements' by next to nothing, and Bi's in Bi₂Se₃ by over half.", "The remaining notes are on the crystal's structure and ground state.", "The gap in r²SCAN is typically 20 to 30% too narrow, by our tests."], "caution": "Some of these results are doubtful; see the notes after them.", "structure": {"cell": {"a": 3.989, "b": 11.442, "c": 11.357}, "sites": [["Lu", "4c", 0, 0.3821, 0.25], ["Lu", "8f", 0, 0.3127, 0.6035], ["O", "4c", 0, 0.5671, 0.25], ["O", "4c", 0, 0.8113, 0.25], ["O", "8f", 0, 0.2706, 0.0899], ["Br", "4a", 0, 0, 0]], "relaxed_in": "r²SCAN", "starting_structure": "a guess, made by putting other elements into another crystal's structure, and relaxing or resizing it with learned potentials"}, "values": {"sites": {"Lu1": {"Vzz_1e21_V_per_m2": 25.4, "asymmetry": 0.33, "isotope": "175Lu", "quadrupole_coupling_size_MHz": 2143, "highest_NQR_line_MHz": 454}, "Lu2": {"Vzz_1e21_V_per_m2": -27.6, "asymmetry": 0.8, "isotope": "175Lu", "quadrupole_coupling_size_MHz": 2330, "highest_NQR_line_MHz": 465}, "O1": {"Vzz_1e21_V_per_m2": -1.25, "asymmetry": 0.29, "isotope": "17O", "quadrupole_coupling_size_MHz": 0.773, "highest_NQR_line_MHz": 0.228}, "O2": {"Vzz_1e21_V_per_m2": -0.61, "asymmetry": 0.13, "isotope": "17O", "quadrupole_coupling_size_MHz": 0.378, "highest_NQR_line_MHz": 0.113}, "O3": {"Vzz_1e21_V_per_m2": 0.55, "asymmetry": 0.9, "isotope": "17O", "quadrupole_coupling_size_MHz": 0.34, "highest_NQR_line_MHz": 0.091}, "Br": {"Vzz_1e21_V_per_m2": -9.6, "asymmetry": 0.48, "Vzz_axis": "at 86° to its shortest bond (to Lu)", "isotope": "79Br", "quadrupole_coupling_size_MHz": 71.6, "highest_NQR_line_MHz": 37.1}}}, "ground_state": {"method": "r²SCAN", "program": "dft", "energy_above_hull_meV_per_atom": 10, "magnetic_order": "none"}, "notes_on_the_results": {"notes": ["By Löwdin's projections, Br's p orbital along the axis of Vzz holds 1.85 electrons, and the two across it 1.78 each on average. These counts move charge from anions to cations, so they compare only between sites with like neighbours, and to about 0.03 electron. In our tests an imbalance of under 0.2 electron followed the gradient poorly.", "Where the asymmetry is near 1, Vzz's sign and axis say little."]}, "run_times": {"this_property": ["r²SCAN single point with electric field gradients (16 atoms, 180 k-points): 42 s on 4 vCPUs (Intel Xeon).", "r²SCAN single point (16 atoms, 180 k-points): 68 s on 4 vCPUs (Intel Xeon).", "Together these used 7.3 vCPU-minutes."]}}